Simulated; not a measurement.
{"formula": "MgPt4Ge2", "space_group": "P4_2/mnm", "property": "relaxed structure and formation energy", "method": {"name": "r²SCAN", "program": "our DFT code", "known_error": "On alloys and other crystals with few anions or none in our tests, it missed measured formation enthalpies by 0.05 eV per atom and volumes by 1.5% on average. Its competing phases and elements may have used any of our builds. Put on one zero, their energies agreed within 0.13 meV per atom in nine of ten, but about one magnetic run in fifty ended in another state."}, "notes": ["The values with spin–orbit coupling rest on a further run, with no atom moved. All the others leave it out. In our tests on six compounds, our DFT code and VASP differed by 0.01 eV per atom on average in the coupling's effect on the formation energy.", "The hull is built from a list of measured and predicted phases of these elements, in the same method. Most of those were relaxed by a learned potential and then loosely by DFT, which in a few left the potential's cell as it was.", "In our tests the cohesive energies of 22 transition metals missed by 0.4 eV per atom on average, and a compound carries its elements' errors in proportion.", "The states at the Fermi level are averaged over about 0.1 eV.", "The formation energy is relative to hcp Mg, fcc Pt and diamond Ge.", "Our list of phases has no other structure of this formula, so none was compared."], "structure": {"cell": {"a": 7.923, "c": 3.756}, "sites": [["Mg", "2a", 0, 0, 0], ["Pt", "8i", 0.1885, 0.5594, 0], ["Ge", "4f", 0.2592, 0.2592, 0]], "relaxed_in": "r²SCAN", "before_relaxation": {"source": "a guess, made by putting other elements into a known structure and scaling its cell", "space_group": "P4_2/mnm", "cell": {"a": 7.715, "c": 3.879}, "sites": [["Mg", "2a", 0, 0, 0], ["Pt", "8i", 0.1725, 0.5773, 0], ["Ge", "4f", 0.2736, 0.2736, 0]]}}, "values": {"formation_energy_eV_per_atom": -0.456, "energy_above_hull_meV_per_atom": 169, "cohesive_energy_eV_per_atom": 5.05, "band_gap_eV": 0.0, "states_at_fermi_level_per_eV_per_atom": 0.49, "unenhanced_sommerfeld_coefficient_mJ_per_K2_per_mol_of_atoms": 1.16, "density_g_per_cm3": 13.38, "volume_Å3_per_atom": 16.84, "magnetic_order": "none", "formation_energy_with_spin_orbit_eV_per_atom": -0.422, "band_gap_with_spin_orbit_eV": 0.0, "states_at_fermi_level_with_spin_orbit_per_eV_per_atom": 0.47, "dimensions_of_bonding": 3, "is_polar": false, "nearest_neighbours_Å": {"Pt–Ge": 2.44, "Mg–Ge": 2.9}, "neighbours": {"Mg": "6 Ge (2 at 2.90 and 4 at 3.29 Å) and 8 Pt at 3.14 Å", "Pt": "3 Ge (1 at 2.44 and 2 at 2.49 Å), 6 Pt (1 at 2.82, 4 at 2.90 and 1 at 3.13 Å) and 2 Mg at 3.14 Å", "Ge": "6 Pt (2 at 2.44 and 4 at 2.49 Å) and 3 Mg (1 at 2.90 and 2 at 3.29 Å)"}, "shortest_distances_of_other_pairs_Å": {"Mg–Mg": 3.76, "Ge–Ge": 3.76}, "lowest_mixture_of_other_formulas": [{"formula": "Mg2Pt5Ge", "space_group": "Pbam", "share_of_atoms": 0.571, "formation_energy_eV_per_atom": -0.741, "structure_is_from": "Alexandria"}, {"formula": "PtGe", "space_group": "Pnma", "share_of_atoms": 0.429, "formation_energy_eV_per_atom": -0.471, "structure_is_from": "the Materials Project"}], "energy_above_that_mixture_meV_per_atom": 169}, "notes_on_the_results": {"notes": ["DFT reaches this structure both by itself and after a learned potential has taken the relaxation's first steps. No distortion of lower symmetry was looked for, except any that an order of spins or orbitals brings, so the crystal may be unstable against one.", "No lower state came from starting with parallel spins."]}, "run_times": {"relaxation_and_ground_state": ["The learned potential PET-MAD, first guess at the structure, which DFT may not use (14 atoms): 12 s on 4 vCPUs (AMD EPYC).", "Our DFT code, r²SCAN single point, 6 runs (14 atoms): from 27 s (63 k-points, spin-polarised) to 93 s (400 k-points) on 4 vCPUs (Intel Xeon), summing to 5.1 min.", "Our DFT code, r²SCAN relaxation (14 atoms, 160 k-points, 7 steps): 12 s on 16 vCPUs (Intel Xeon).", "Our DFT code, r²SCAN relaxation (14 atoms, 72 k-points, 5 steps): 26 s on 4 vCPUs (Intel Xeon).", "Our DFT code, r²SCAN single point with band energies (14 atoms, 192 k-points, bands at 118 k-points): 28 s on 16 vCPUs (Intel Xeon).", "Our DFT code, r²SCAN single point with density of states (14 atoms, 108 k-points, 864-point k-mesh for the density of states): 13 s on 16 vCPUs (AMD EPYC).", "Our DFT code, r²SCAN+SOC single point with density of states (14 atoms, 108 k-points, 864-point k-mesh for the density of states): 53 s on 16 vCPUs (Intel Xeon).", "Together these used 51 vCPU-minutes."]}}